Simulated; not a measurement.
{"formula": "ScCoAl", "space_group": "Amm2", "property": "plasma frequency and Fermi velocity", "method": {"name": "r²SCAN", "program": "The DFT code and BoltzTraP2 26.3.1", "known_error": "In our tests on 28 metals, its plasma frequencies missed the measured ones by 13% in the median and were mostly too high, most of all in the magnets Fe and FeSn, at 1.7 and 2.6 times the measured."}, "notes": ["BoltzTraP2 interpolated the bands from 421 irreducible k-points. The sums over the Fermi surface are at 300 K, without spin–orbit coupling. The plasma frequency is Drude's, unscreened. All electrons are taken to have one mean free path λ, which isn't calculated. Correlations that make electrons heavier are left out.", "These are the figures of the magnetic order that is given, and can change much with that order.", "The remaining notes are on the crystal's structure and ground state.", "r²SCAN puts the magnetic metals Cr, Fe and Co too low in energy beside many of their compounds, so one that has been made can seem unstable, most of all where that element is among its competing phases.", "r²SCAN can give a metal moments that are too large, or that the real one lacks, and can choose the wrong order."], "caution": "The crystal's structure or ground state is in some doubt; see the notes after the results.", "structure": {"cell": {"a": 8.352, "b": 5.112, "c": 8.742}, "sites": [["Sc", "4c", 0.1753, 0, 0], ["Sc", "4c", 0.3069, 0, 0.3353], ["Co", "2a", 0, 0, 0.4992], ["Co", "2b", 0.5, 0, 0.8341], ["Co", "4d", 0, 0.2362, 0.2583], ["Al", "4c", 0.2425, 0, 0.6773], ["Al", "4e", 0.5, 0.2456, 0.0785]], "relaxed_in": "r²SCAN", "starting_structure": "a calculated one from the Materials Project"}, "values": {"plasma_frequency_eV": 1.69, "rms_fermi_velocity_1e5_m_per_s": 1.72, "resistivity_times_mean_free_path_1e-16_ohm_m2": 32.7, "lowest_plasma_frequency_eV": 1.23, "highest_plasma_frequency_eV": 1.88, "resistivity_times_mean_free_path_along_best_axis_1e-16_ohm_m2": 24.8, "resistivity_times_mean_free_path_along_worst_axis_1e-16_ohm_m2": 60.3}, "ground_state": {"method": "r²SCAN", "program": "dft", "energy_above_hull_meV_per_atom": 37, "magnetic_order": "antiferromagnetic", "kind_of_order_is_decided_in_this_method": false}, "notes_on_the_results": {"notes": ["The plasma frequency is 1.88 eV along b, 1.87 along c and 1.23 along a, with a root mean square of 1.69. On their own k-mesh, these sums have 0.57 states per eV and atom at the Fermi level.", "The resistivity times λ is 24.8 × 10⁻¹⁶ Ω m² along c, 28.6 along b and 60.3 along a, with a harmonic mean of 32.7.", "The remaining notes are on the crystal's structure and ground state.", "The magnetic order is undecided, since the lowest states are too close to rank with confidence.", "In its magnetic order, a distortion strains the crystal by up to 0.4% and shifts atoms by up to 0.02 Å, which is averaged out in the structure that is given."]}, "run_times": {"this_property": ["r²SCAN single point with band energies, 6 runs (24 atoms, 256 k-points, spin-polarised): from 68 s (bands at 60 k-points) to 5.1 min (bands at 320 k-points) on 16 vCPUs (AMD EPYC), summing to 19 min.", "BoltzTraP2, band interpolation and Boltzmann transport, 3 runs (24 atoms, 28 bands): from 5 s (60 irreducible k-points) to 7 s (421 irreducible k-points) on 4 vCPUs (AMD EPYC), summing to 19 s.", "Together these used 5.2 vCPU-hours."]}}